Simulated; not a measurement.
{"formula": "LiCeBiS4", "space_group": "Imma", "property": "Bader charges", "method": {"name": "r²SCAN+rVV10, with Bader's analysis of the density", "program": "our DFT code", "known_error": "In our tests on over 100 crystals, our DFT code's and VASP's mean charges of an element differed by 0.01 e in the median, and by about 0.3 e at most, in perchlorates, where our DFT code's match a calculation with all the electrons."}, "notes": ["A Bader charge is not an oxidation state: in a salt it's usually smaller, and in an alloy it also counts how the atoms share the space.", "Our own script averages the atoms' charges, and gives any maximum of the density on a bond between two like atoms of a non-metal or metalloid to those atoms.", "The values leave out spin–orbit coupling.", "The remaining notes are on the crystal's structure and ground state.", "r²SCAN leaves the 4f electron of trivalent Ce at the Fermi level, which can make an insulator a metal. A partly filled 4f shell has several states in r²SCAN, and a calculation can end in one that is up to 0.1 eV per atom above the lowest.", "With spin–orbit coupling a gap in r²SCAN+rVV10 is usually too narrow, so it needn't be nearer the real one than the gap without."], "caution": "The crystal's structure or ground state is in some doubt; see the notes after the results.", "structure": {"cell": {"a": 7.891, "b": 8.119, "c": 11.293}, "sites": [["Li", "4e", 0, 0.25, 0.6276], ["Ce", "4a", 0, 0, 0], ["Bi", "4c", 0.25, 0.25, 0.25], ["S", "8h", 0, 0.0047, 0.2394], ["S", "8i", 0.2339, 0.25, 0.002]], "relaxed_in": "r²SCAN+rVV10", "starting_structure": "a calculated one from the Alexandria database"}, "values": {"mean_charges_e": {"Li": 0.91, "Ce": 1.97, "Bi": 1.38, "S": -1.07}, "mean_basin_volumes_Å3": {"Li": 4.2, "Ce": 18.4, "Bi": 21.5, "S": 34.0}}, "ground_state": {"method": "r²SCAN+rVV10", "program": "our DFT code", "energy_above_hull_meV_per_atom": 59, "magnetic_order": "none"}, "notes_on_the_results": {"notes": ["The remaining notes are on the crystal's structure and ground state.", "Spin–orbit coupling narrows the gap in r²SCAN+rVV10 little, if at all. In our tests on such compounds of Pb, Bi or Po, that gap was typically 20 to 30% narrower than HSE06's, which may itself be too wide.", "Its Ce comes out tetravalent, with no moment, which is doubtful in a compound without N, O, F or Cl: in our tests Ce was trivalent in all 30 such compounds that had a gap and a measured structure, though most of their formulas ask for that. So the real crystal, if it exists, may have moments on Ce, and then a narrower gap or none, whatever the method's usual error."]}, "run_times": {"this_property": ["Our DFT code, r²SCAN+rVV10 single point with Bader charges (14 atoms, 5×5×5 k-mesh): 95 s on 4 vCPUs (Intel Xeon)."]}}